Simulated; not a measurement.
{"formula": "CsKIrF6", "space_group": "P312", "property": "Mössbauer parameters", "of": {"nucleus": "193Ir"}, "method": {"name": "r²SCAN", "program": "dft", "known_error": "These runs use the DFT code's usual PAW data, as the ground state did."}, "notes": ["The hyperfine field rests on the calculated magnetic order, leaves out its orbital and dipolar parts, which can be as large, and isn't given as a value. It has hardly been tested at this nucleus, and may be several times off.", "Spin–orbit coupling is left out, which can move the gradients at and beside Ir. In our tests it moved some heavy elements' by next to nothing, and Bi's in Bi₂Se₃ by over half.", "The gradients are those of the magnetic state, whose order, uneven filling of the orbitals or slight distortion can give a site a gradient or an asymmetry that the structure's symmetry forbids.", "The gradient at Ir depends on how its open d shell is filled, which spin–orbit coupling, left out here, can change. In our tests on four salts of Fe with nearly degenerate d orbitals, the splittings were mostly 1.6 to 3 times too large.", "The remaining notes are on the crystal's structure and ground state.", "The magnetic orders were compared without spin–orbit coupling, which is strong on Ir, and can change which is lowest.", "r²SCAN can choose the wrong magnetic order, or give one to a crystal that really has none."], "caution": "The crystal's structure or ground state is in some doubt; see the notes after the results.", "structure": {"cell": {"a": 6.277, "c": 5.908}, "sites": [["Cs", "1a", 0, 0, 0], ["K", "1d", "1/3", "2/3", 0.5], ["Ir", "1f", "2/3", "1/3", 0.5], ["F", "6l", 0.4128, 0.0782, 0.6891]], "relaxed_in": "r²SCAN", "starting_structure": "a calculated one from the Alexandria database"}, "values": {"sites": {"Ir": {"isomer_shift_mm_per_s": -1.69, "quadrupole_splitting_mm_per_s": 7.04, "Vzz_1e21_V_per_m2": 45.7, "asymmetry": 0, "Vzz_axis": "along c", "contact_hyperfine_field_T": null}}}, "ground_state": {"method": "r²SCAN", "program": "dft", "energy_above_hull_meV_per_atom": 53, "magnetic_order": "ferromagnetic", "kind_of_order_is_decided_in_this_method": false}, "notes_on_the_results": {"notes": ["The parameters are for atoms at rest. Velocities are for the γ ray of 73 keV. The splitting has the sign of eQVzz, for the ground level's tabulated quadrupole moment Q of +751 mb (Stone, IAEA, INDC(NDS)-0833, 2021).", "At Ir the calculation gives a contact hyperfine field of −44.8 T, counted as positive along the crystal's net spin moment.", "By Löwdin's projections in the DFT code, Ir's d orbitals hold 6.71 electrons, and dxy + dx²−y² − (dxz + dyz)/2 − dz² is +0.56, with z along the axis of Vzz. These counts move charge from anions to cations, so they compare only between sites with like neighbours, and to about 0.03 electron. A positive imbalance makes Vzz more positive, but uneven p orbitals, which aren't counted, often outweigh it.", "The isomer shift is against Ir metal, from the density at the nucleus by a straight line that is fitted to the measured shifts of 7 sites. So few sites make the known error itself unsure, and five of them are complex ions, which we calculated in salts of our own choice.", "The remaining notes are on the crystal's structure and ground state.", "The magnetic order is undecided, since the lowest states are too close to rank with confidence.", "The gap depends on the order: in r²SCAN and on the same k-points, another state, with opposed spins and no net moment, has a gap that is 0.06 eV wider.", "Without a U, the gap in r²SCAN of a compound with moments on an open d shell can be several times too narrow.", "We don't give the band gap with spin–orbit coupling, which is in doubt."]}, "run_times": {"this_property": ["r²SCAN single point with electric field gradients (9 atoms, 288 k-points, spin-polarised): 40 s on 4 vCPUs (Intel Xeon).", "r²SCAN single point (9 atoms, 288 k-points, spin-polarised): 61 s on 4 vCPUs (Intel Xeon).", "Together these used 6.7 vCPU-minutes."]}}